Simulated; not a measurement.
{"step": "Mo(CH2CHCH2)Cp(CO)2* → Mo(CH2CHCH2)Cp(CO)* + CO*", "covered_by": "O*, 8 in the cell, or 4.6 a nm²", "abbreviations": {"Cp": "cyclopentadienyl, C5H5"}, "face": "Mo(110)", "about": "Part of a network of reactions for the thermal atomic layer deposition of Mo on itself. The slab was cut from the crystal at rev-vdW-DF2's lattice (a = 3.149 Å), and is 6.7 Å thick, with its lowest 50% of atoms held. In rev-vdW-DF2's tests of this slab with Cl, CO and an adatom, a finer k-mesh than the energies' moved an energy of adsorption by up to 0.03 eV (1.5%), a wider cell (where the site was the same) by 0.02 eV (0.8%), and more held layers by 0.02 eV (0.9%), where the percentages are of those energies' mean size. ", "method": "Plane-wave PAW DFT in our DFT code. rev-vdW-DF2 made the structures and vibrations, from starts that learned potentials proposed, and r²SCAN+rVV10, optB88-vdW and RPBE are single points on those structures. optB88-vdW is close kin to rev-vdW-DF2, so their agreement shows little. RPBE has no dispersion, so it binds large fragments too weakly, to the slab and to each other. A star marks what is adsorbed. Energies are electronic, with no zero-point energy unless they say so. PET-MAD ran with D3 dispersion. The slab is Mo100, with its lowest 50 atoms held, in a cell of 1.75 nm² by 25 Å, with a dipole correction. Its k-mesh is 2×2 shifted for structures and 3×3 for energies, which are extrapolated from a Gaussian smearing of 0.2 eV. Each energy had a search for lower electronic states. rev-vdW-DF2's also tested for a magnet, and the other methods have spin only where it found one. In a bond or a structure the slab's atoms are marked (s) and the layer's (l), and z is from the slab's highest atom under the layer alone. Atoms count as bonded within 1.22 times the sum of their covalent radii plus 0.1 Å, and hollows of different stacking aren't told apart. Wavenumbers are with the slab held still, so by the reduced mass the stretch of a bond to one of its atoms is too low, by up to about half where that atom is much the lighter. The layer is held still too, so the stretch of a heavy atom's bond to one of its light atoms can be several times too low. The layer's copies are spectators, and whatever the equation names is added to them. Every structure has that same count, which stay whole on the slab but are arranged anew, and its energy is taken against the layer alone, as its own search arranged it, which needn't be the lowest way. What is added can squeeze the spectators into the rest of a small cell, which can cost more than on a wide face at this coverage. Only a metal atom that is added, bare or in a complex, may bond to spectators, and not if one of its ligands is their like. Any other bond to one counts as another species, and so as another step. Whether such a layer would form, or last at a process's temperature, isn't tested here. Each reactant and product is at its lowest found, in a cell of its own with the whole layer. But Mo(CH2CHCH2)Cp(CO)2* was sought by landing the free molecule, so a lower form may lie behind a barrier. A path may pass through such a form, and the values still count from the given one.", "the_layer_alone_in_rev-vdW-DF2": {"copies_by_their_bonds": {"O to 3 Mo": 8}}, "search": "The learned potential PET-MAD began 18 scans and 40 guesses with the bonds half made, tried tops in 80 further arrangements of the spectators, and refined the lowest. DFT tried 3 of its lowest paths, and a lower one may exist. Moves between sites, of the spectators too, are taken to be faster than the step.", "known_errors": ["Against 15 barriers of small molecules on Ru, Rh, Ir and NiAl, derived from measurements (three are those of functionals that match molecular beams, one of them RPBE), the mean absolute error was 0.41 eV (46% of the mean size) in rev-vdW-DF2, 0.50 (55%) in r²SCAN+rVV10, 0.35 (39%) in optB88-vdW and 0.16 (18%) in RPBE. On average rev-vdW-DF2 put the 7 from the gas 0.56 eV (77%) too low, the 5 splittings on the surface 0.29 eV (31%) too low and the 3 recombinations 0.28 eV (22%) too high. In rev-vdW-DF2, 29 differences between them of over 0.2 eV (0.87 on average) were 58% off, and 86% had the right sign. So rev-vdW-DF2 missed our pass mark (0.2 eV and 25%, with differences under 50% off and 85% right in sign). RPBE met it. Trends between faces are barely tested. No measured case had a halogen, a precursor or a large ligand, or was on Mo or a silicide.", "In all 26 whole reactions that were checked against tabulated enthalpies (of metal halides, carbonyls and RuO₄), all four methods put the way from the gaseous precursor to the film too far uphill, by a mean 1.6 to 1.9 eV a molecule (47% to 57% of the mean size). Their spread doesn't show this error, and how it's shared among the steps is unknown.", "That check is of clean faces. Among spectators only two values were checked, water's binding among O on Ru and CO's barrier to burning among O on Rh (with 0.44 of a layer, against the measured 0.5), and the mean absolute error was 0.18 eV (20% of the mean size) in rev-vdW-DF2, 0.33 (37%) in r²SCAN+rVV10, 0.18 (21%) in optB88-vdW and 0.27 (30%) in RPBE. These are too few for a pass.", "A lower arrangement may exist. A fragment that is no step's reactant has seldom had such a start.", "Of 161 random states and tops on covered faces, a search twice as long from another seed found one lower by over 0.1 eV for 29 (18%), by 1.12 eV at most, and only a higher one for 25. It found one for 1 of the 2 that had none.", "In 14 random cases with no spin in the narrower cells, VASP's r²SCAN+rVV10 gave the saddles' heights over their two ends within 0.008 eV of this program's on average (1.0% of their mean size), and 0.04 eV at worst."], "outcome": "The top is a saddle that was converged on DFT's forces, with a negative curvature along its mode. DFT relaxations from its two sides gave the structures before and after it. Those could stop at 0.05 eV/Å, so either may be a shelf and no true minimum.", "top_above_the_reactants_eV": {"covered": {"rev-vdW-DF2": 0.38, "r²SCAN+rVV10": 0.46, "optB88-vdW": 0.38, "RPBE": 0.36, "range": "0.10 eV, 25% of their mean size (0.08 eV without RPBE)"}, "clean": {"rev-vdW-DF2": 0.38, "r²SCAN+rVV10": 0.42, "optB88-vdW": 0.35, "RPBE": 0.4}}, "top_above_the_free_molecule_eV": {"covered": {"rev-vdW-DF2": -4.39, "r²SCAN+rVV10": -4.95, "optB88-vdW": -4.07, "RPBE": -1.39, "range": "3.56 eV, 96% of their mean size (0.88 eV without RPBE)", "signs": "agree"}, "clean": {"rev-vdW-DF2": -4.79, "r²SCAN+rVV10": -5.32, "optB88-vdW": -4.5, "RPBE": -1.93}}, "rise_of_the_top_from_the_clean_face_eV": {"rev-vdW-DF2": 0.4, "r²SCAN+rVV10": 0.38, "optB88-vdW": 0.43, "RPBE": 0.54, "range": "0.16 eV, 37% of their mean size (0.05 eV without RPBE)", "signs": "agree"}, "rates": {"about": "By transition-state theory, at kT/h over the highest in free energy of the top and the two sides, with no tunnelling, diffusion or count of equivalent paths. Where two fragments meet, a constant is per site, and is to be multiplied by both coverages. The adsorbate's atoms vibrate harmonically on a rigid slab, with imaginary modes and those under 50 cm⁻¹ raised to that, which understates the entropy of what is loosely bound. They leave out the layer's own vibrations and the entropy of its arrangements. The products apart have no energy here, so no rise to them is counted.", "°C": [200, 300, 400], "forward": {"rev-vdW-DF2_zero_point_change_to_the_top_eV": -0.03, "rev-vdW-DF2_prefactor_over_the_top_at_300_°C_per_s": "5.0e+12", "log10_rate_constant_per_s": {"rev-vdW-DF2": [8.9, 9.6, 10.1], "r²SCAN+rVV10": [8.1, 8.9, 9.5], "optB88-vdW": [8.9, 9.6, 10.1], "RPBE": [9.1, 9.8, 10.2], "range": [1.0, 0.9, 0.7], "range_without_RPBE": [0.8, 0.7, 0.6]}}, "from_the_gas": {"about": "Of an ideal gas that is trapped at every collision, and then either leaves or takes this step, on 15 sites a nm². It assumes a free way to where the path begins, which may be a ready hole in the layer, so the real chance may be orders of magnitude lower.", "collisions_per_site_and_s_at_10_Pa": [5000.0, 4600.0, 4200.0], "log10_chance_per_collision_if_the_way_in_is_free": {"rev-vdW-DF2": [0.0, 0.0, 0.0], "r²SCAN+rVV10": [0.0, 0.0, 0.0], "optB88-vdW": [0.0, 0.0, 0.0], "RPBE": [0.0, 0.0, 0.0], "range": [0.0, 0.0, 0.0], "range_without_RPBE": [0.0, 0.0, 0.0]}}}, "in_rev-vdW-DF2": {"apart": {"Mo(CH2CHCH2)Cp(CO)2*": "Mo to 4 Mo; C to 2 Mo; C to 1 Mo; C to 3 Mo (×3); O to 2 Mo (×2)"}, "along_the_path": {"before": {"eV_against_the_top_on_the_structures_mesh": -0.11, "parting_Mo1–C22_Å": 2.23, "bonded": "Mo to 4 Mo; C to 2 Mo (×3); H to 1 Mo; C to 3 Mo (×2); O to 2 Mo; O to 1 Mo"}, "top": {"eV_against_the_top_on_the_structures_mesh": 0.0, "parting_Mo1–C22_Å": 2.76, "bonded": "Mo to 4 Mo; C to 2 Mo (×3); H to 1 Mo; C to 3 Mo (×2); O to 2 Mo; O to 1 Mo"}, "after": {"eV_against_the_top_on_the_structures_mesh": -0.03, "parting_Mo1–C22_Å": 3.19, "bonded": "Mo to 4 Mo; C to 2 Mo (×3); H to 1 Mo; C to 3 Mo (×2); O to 2 Mo; O to 1 Mo"}}, "at_the_top": {"bonds_to_the_slab_Å": {"Mo1–Mo(s)": [2.69, 2.7, 2.89, 3.21], "C2–Mo(s)": [2.22, 2.49], "C5–Mo(s)": [2.44, 2.51], "C7–Mo(s)": [2.31, 2.32], "H8–Mo(s)": [2.07], "C20–Mo(s)": [2.14, 2.24, 2.32], "O21–Mo(s)": [2.16, 2.33], "C22–Mo(s)": [2.01, 2.2, 2.49], "O23–Mo(s)": [2.27]}, "own_bonds_Å": {"Mo1–C5": 2.52, "C2–C5": 1.51, "Mo1–H6": 2.13, "C5–C7": 1.47, "C7–H8": 1.14, "Mo1–C10": 2.31, "Mo1–C12": 2.35, "C10–C12": 1.43, "Mo1–C14": 2.38, "C12–C14": 1.42, "Mo1–C16": 2.34, "C14–C16": 1.43, "Mo1–C18": 2.32, "C10–C18": 1.43, "C16–C18": 1.42, "Mo1–C20": 2.1, "C20–O21": 1.35, "C22–O23": 1.26}, "bader_charge_e": -2.57, "bader_charges_e": {"Mo1": 0.92, "C2": -0.35, "C5": -0.29, "C7": -0.4, "C10": -0.14, "C12": -0.12, "C14": -0.12, "C16": -0.11, "C18": -0.14, "C20": -0.24, "O21": -1.05, "C22": 0.09, "O23": -1.11}, "work_function_eV": {"the_layer_alone": 5.01, "with_it": 4.43}, "wavenumbers_cm-1": "48i 62 76 78 140 147 159 163 216 234 239 263 276 309 322 330 341 343 351 399 406 426 457 473 490 514 578 581 639 661 794 801 807 813 818 828 881 903 935 964 990 996 999 1032 1041 1052 1068 1070 1105 1135 1196 1241 1341 1344 1354 1383 1384 1403 1412 2472 2609 2710 3012 3013 3121 3128 3144 3148 3156", "to_the_nearest_spectators_Å": ["O21–O(l) 2.72", "H15–O(l) 3.02", "H15–O(l) 3.10"], "structure_Å": "Mo1 0.00 0.00 2.09; C2 -2.08 2.93 1.92; H3 -2.11 4.06 1.97; H4 -2.77 2.55 2.69; C5 -0.66 2.43 2.07; H6 -0.52 1.85 3.02; C7 0.45 3.35 1.77; H8 0.14 4.44 1.81; H9 1.34 3.27 2.41; C10 -1.03 -0.58 4.08; H11 -1.97 -0.11 4.38; C12 -0.91 -1.78 3.32; H13 -1.74 -2.39 2.97; C14 0.47 -2.07 3.16; H15 0.90 -2.94 2.68; C16 1.22 -1.03 3.80; H17 2.30 -0.95 3.83; C18 0.29 -0.12 4.38; H19 0.55 0.77 4.95; C20 1.93 0.40 1.36; O21 3.23 0.42 1.74; C22 -2.69 0.14 1.46; O23 -3.46 -0.56 2.17; Mo(s) -2.07 1.56 0.18; Mo(s) -1.16 -1.07 -0.10; Mo(s) 0.62 1.73 0.11; Mo(s) 1.47 -1.02 -0.18; Mo(s) -2.95 4.15 -0.06; Mo(s) -0.24 4.29 -0.22; Mo(s) 3.31 1.63 -0.05; Mo(s) 4.27 -0.93 0.15; Mo(s) -3.87 -0.98 -0.03; O(l) 5.84 -0.09 1.18; O(l) 2.18 -5.20 1.14; O(l) -0.65 -5.15 1.15"}}, "doubts": ["The barrier to getting through the layer from the gas has no estimate here, and may be what limits this step.", "Some of these results are doubtful; see the notes after them."], "notes_on_the_results": {"doubts": ["On PET-MAD 19 of 112 starts of Mo(CH2CHCH2)Cp(CO)2* on the clean face broke up, so it may split as it lands. Its state is only the lowest that stayed whole."]}, "run_times": ["a search for a fragment's layers with the learned potential PET-MAD (137 atoms): 3,365 s on 16 vCPUs (AMD EPYC).", "anneals by molecular dynamics, and relaxations with a learned potential, and not DFT (108 atoms): 168 s on one shared H100.", "relaxations with a learned potential, and not DFT (108 atoms): 2 s on one shared H100.", "rev-vdW-DF2 relaxation of a slab in our DFT code, 4 runs (108 atoms): 84 to 111 s each on 16 vCPUs (AMD EPYC).", "rev-vdW-DF2 single point on a slab in our DFT code, with a search for lower electronic states, 3 runs (108 atoms): 52 to 416 s each on 16 vCPUs (AMD EPYC).", "a search for a fragment's poses with the learned potential PET-MAD (123 atoms): 1,533 s on 16 vCPUs (AMD EPYC).", "a search for a step's saddles with the learned potential PET-MAD, 2 runs (123 to 131 atoms): 1,492 to 2,161 s each on 16 vCPUs (AMD EPYC).", "a search for a fragment's poses among spectators with the learned potential PET-MAD (131 atoms): 1,459 s on 16 vCPUs (AMD EPYC).", "rev-vdW-DF2 search for a saddle and its ends in our DFT code, with the learned potential PET-MAD choosing the steps (131 atoms): 2,437 s on 16 vCPUs (AMD EPYC).", "r²SCAN+rVV10 single point on a slab in our DFT code, with a search for lower electronic states, 2 runs (108 to 131 atoms): 346 to 579 s each on 16 vCPUs (AMD EPYC).", "optB88-vdW single point on a slab in our DFT code, with a search for lower electronic states, 2 runs (108 to 131 atoms): 77 to 171 s each on 16 vCPUs (AMD EPYC).", "RPBE single point on a slab in our DFT code, with a search for lower electronic states, 2 runs (108 to 131 atoms): 122 to 133 s each on 16 vCPUs (AMD EPYC, Intel Xeon).", "a run of our DFT code that needed more memory (131 atoms): 644 s on 16 vCPUs (AMD EPYC).", "rev-vdW-DF2 single point on a slab in our DFT code, with a search for lower electronic states (131 atoms): 655 s on 32 vCPUs (Intel Xeon).", "rev-vdW-DF2 force constants of an adsorbate by finite differences in our DFT code, 4 runs (131 atoms): 1,711 to 2,175 s each on 16 vCPUs (AMD EPYC)."]}